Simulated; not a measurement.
{"series": "Wet etching by H₃PO₄, with 2 further water molecules: Si–NHSiH₃, with NH₂ or OH on the centre", "what_changes": "the number of OH groups on the centre", "about": "These values are gathered from the members' own records, and the series may have further members that aren't given here. A pair of members is compared in the methods that have both. The methods disagree on it if two put it in opposite orders, each by more than any stated margin, and it's otherwise too close to tell if one is within that margin. Signs are counted likewise. A percentage is null where the mean size is within the margin. Agreement between methods doesn't show that they're right.", "quantities": [{"quantity": "the free-energy barrier at 25 °C, in kJ/mol, as the largest rise from the separate reactants, their complex or an intermediate", "methods_and_checks": ["Each cluster is a free molecule, whose name gives the bond that breaks after a dash, or as atoms 1 and 2 of its SMILES, and one step's rate isn't a film's etch rate. The functionals' values are def2-TZVPD single points by PySCF 2.15.1, in SMD water unless another continuum is named, on B3LYP-D4's structures, which a learned potential proposed, and with B3LYP-D4's vibrations. Any CCSD(T) is Psi4 1.11's DLPNO, with MP2's correction to the basis limit and ωB97M-V's solvation. The separate reactants are the cluster alone, and the etchant with its waters, each at 1 mol/L but for water, which is pure. Every method's barrier is along the path whose top is the lowest found by ωB97M-V, though it may start from a minimum beside that path, and every method's highest free energy is on that same path, which needn't be the lowest by the other methods. These calculations missed their check against measurements. ωB97M-V's barriers are 13 kJ/mol (17%) off on average for molecules in water, and order 49 of 53 clearly different pairs rightly, but its differences are about as far off as the measured ones are large. Against films' etch rates it's 27 kJ/mol (30%) off for Si, Ge and their compounds, and 44 (54%) too low for metals' oxides. It orders only 24 of 35 clear pairs of films rightly, and wrongly makes nitride faster than silica in dilute HF, and Ge slower than Si in H₂O₂."]}, {"quantity": "the path's highest free energy above the separate reactants at 25 °C, in kJ/mol", "methods_and_checks": ["Each cluster is a free molecule, whose name gives the bond that breaks after a dash, or as atoms 1 and 2 of its SMILES, and one step's rate isn't a film's etch rate. The functionals' values are def2-TZVPD single points by PySCF 2.15.1, in SMD water unless another continuum is named, on B3LYP-D4's structures, which a learned potential proposed, and with B3LYP-D4's vibrations. Any CCSD(T) is Psi4 1.11's DLPNO, with MP2's correction to the basis limit and ωB97M-V's solvation. The separate reactants are the cluster alone, and the etchant with its waters, each at 1 mol/L but for water, which is pure. Every method's barrier is along the path whose top is the lowest found by ωB97M-V, though it may start from a minimum beside that path, and every method's highest free energy is on that same path, which needn't be the lowest by the other methods. These calculations missed their check against measurements. ωB97M-V's barriers are 13 kJ/mol (17%) off on average for molecules in water, and order 49 of 53 clearly different pairs rightly, but its differences are about as far off as the measured ones are large. Against films' etch rates it's 27 kJ/mol (30%) off for Si, Ge and their compounds, and 44 (54%) too low for metals' oxides. It orders only 24 of 35 clear pairs of films rightly, and wrongly makes nitride faster than silica in dilute HF, and Ge slower than Si in H₂O₂."], "members": [{"member": "Si(NH₂)₂(OH)–NHSiH₃", "ωB97M-V": 10.9, "PBE0-D3(BJ)": 4.8, "r²SCAN-D4": 2.7, "LC-ωPBE-D3(BJ)": 6.5, "ωB97M-V in C-PCM": 19.9}, {"member": "Si(OH)₃–NHSiH₃", "ωB97M-V": 41.2, "PBE0-D3(BJ)": 38.8, "r²SCAN-D4": 33.9, "LC-ωPBE-D3(BJ)": 42.6, "ωB97M-V in C-PCM": 40.9}], "agreement": {"margin": 4.0, "all methods": {"on_each_member's_sign": {"agree": 1, "disagree": 0, "too_close_to_tell": 1}, "on_each_pair's_order": {"agree": 1, "disagree": 0}}, "PBE0-D3(BJ) against ωB97M-V": {"on_each_member's_sign": {"agree": 2, "disagree": 0}, "on_each_pair's_order": {"agree": 1, "disagree": 0}, "mean_difference": -4.25, "mean_absolute_difference_as_percent_of_the_mean_size": 16.3, "mean_absolute_difference_in_changes_between_members_as_percent_of_their_mean_size": 12.2}, "r²SCAN-D4 against ωB97M-V": {"on_each_member's_sign": {"agree": 1, "disagree": 0, "too_close_to_tell": 1}, "on_each_pair's_order": {"agree": 1, "disagree": 0}, "mean_difference": -7.75, "mean_absolute_difference_as_percent_of_the_mean_size": 29.8, "mean_absolute_difference_in_changes_between_members_as_percent_of_their_mean_size": 3.0}, "LC-ωPBE-D3(BJ) against ωB97M-V": {"on_each_member's_sign": {"agree": 2, "disagree": 0}, "on_each_pair's_order": {"agree": 1, "disagree": 0}, "mean_difference": -1.5, "mean_absolute_difference_as_percent_of_the_mean_size": 11.1, "mean_absolute_difference_in_changes_between_members_as_percent_of_their_mean_size": 19.1}, "ωB97M-V in C-PCM against ωB97M-V": {"on_each_member's_sign": {"agree": 2, "disagree": 0}, "on_each_pair's_order": {"agree": 1, "disagree": 0}, "mean_difference": 4.35, "mean_absolute_difference_as_percent_of_the_mean_size": 17.9, "mean_absolute_difference_in_changes_between_members_as_percent_of_their_mean_size": 30.7}}}, {"quantity": "the free energy of the whole reaction with the neutral reagent, between separate molecules with no explicit water at 25 °C, in kJ/mol", "methods_and_checks": ["Each cluster is a free molecule, whose name gives the bond that breaks after a dash, or as atoms 1 and 2 of its SMILES, and one step's rate isn't a film's etch rate. The functionals' values are def2-TZVPD single points by PySCF 2.15.1, in SMD water unless another continuum is named, on B3LYP-D4's structures, which a learned potential proposed, and with B3LYP-D4's vibrations. Any CCSD(T) is Psi4 1.11's DLPNO, with MP2's correction to the basis limit and ωB97M-V's solvation. The separate reactants are the cluster alone, and the etchant with its waters, each at 1 mol/L but for water, which is pure.", "Against eight measured equilibria, ωB97M-V's net reactions are 28 kJ/mol (109%) too favourable for the four in which HF replaces a borate's OH, and 6 (47%) off on average for the rest."], "members": [{"member": "Si(NH₂)₂(OH)–NHSiH₃", "note": "The form of N[Si](N)(O)OP(=O)(O)O that is used has NH₃(Si) and O(P) in place of the named form's NH₂(Si) and OH(P), since none was found that is clearly lower by ωB97M-V.", "ωB97M-V": -62.8, "PBE0-D3(BJ)": -65.2, "r²SCAN-D4": -69.1, "LC-ωPBE-D3(BJ)": -65.9, "CCSD(T)": -62.4, "ωB97M-V in C-PCM": -55.9}, {"member": "Si(OH)₃–NHSiH₃", "ωB97M-V": -30.0, "PBE0-D3(BJ)": -28.2, "r²SCAN-D4": -32.0, "LC-ωPBE-D3(BJ)": -28.0, "CCSD(T)": -30.6, "ωB97M-V in C-PCM": -35.9}], "agreement": {"margin": 4.0, "all methods": {"on_each_member's_sign": {"agree": 2, "disagree": 0}, "on_each_pair's_order": {"agree": 1, "disagree": 0}}, "PBE0-D3(BJ) against ωB97M-V": {"on_each_member's_sign": {"agree": 2, "disagree": 0}, "on_each_pair's_order": {"agree": 1, "disagree": 0}, "mean_difference": -0.3, "mean_absolute_difference_as_percent_of_the_mean_size": 4.5, "mean_absolute_difference_in_changes_between_members_as_percent_of_their_mean_size": 12.8}, "r²SCAN-D4 against ωB97M-V": {"on_each_member's_sign": {"agree": 2, "disagree": 0}, "on_each_pair's_order": {"agree": 1, "disagree": 0}, "mean_difference": -4.15, "mean_absolute_difference_as_percent_of_the_mean_size": 8.9, "mean_absolute_difference_in_changes_between_members_as_percent_of_their_mean_size": 13.1}, "LC-ωPBE-D3(BJ) against ωB97M-V": {"on_each_member's_sign": {"agree": 2, "disagree": 0}, "on_each_pair's_order": {"agree": 1, "disagree": 0}, "mean_difference": -0.55, "mean_absolute_difference_as_percent_of_the_mean_size": 5.5, "mean_absolute_difference_in_changes_between_members_as_percent_of_their_mean_size": 15.5}, "CCSD(T) against ωB97M-V": {"on_each_member's_sign": {"agree": 2, "disagree": 0}, "on_each_pair's_order": {"agree": 1, "disagree": 0}, "mean_difference": -0.1, "mean_absolute_difference_as_percent_of_the_mean_size": 1.1, "mean_absolute_difference_in_changes_between_members_as_percent_of_their_mean_size": 3.0}, "ωB97M-V in C-PCM against ωB97M-V": {"on_each_member's_sign": {"agree": 2, "disagree": 0}, "on_each_pair's_order": {"agree": 1, "disagree": 0}, "mean_difference": 0.5, "mean_absolute_difference_as_percent_of_the_mean_size": 13.8, "mean_absolute_difference_in_changes_between_members_as_percent_of_their_mean_size": 39.0}}}]}